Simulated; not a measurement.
{"formula": "K4H3Br", "space_group": "P-3m1", "property": "spin–orbit splittings at the band edges", "method": {"name": "r²SCAN with spin–orbit coupling", "program": "dft", "known_error": "In our tests on 11 semiconductors with no atom heavier than tellurium, r²SCAN's split-off energies were typically 5% under the measured ones (in Carrier and Wei, arXiv:cond-mat/0403409), while its gaps are usually too narrow, and its spin splittings have had only one test against measurement (Sakano et al., arXiv:1205.3005)."}, "notes": ["The bands, and so the gap, were made self-consistent with spin–orbit coupling, with no atom moved.", "The crystal has an inversion, which with time reversal keeps every level twofold, so no band's spins are split.", "The remaining notes are on the crystal's structure and ground state.", "The gap in r²SCAN+rVV10 is typically 20 to 30% too narrow, by our tests."], "structure": {"cell": {"a": 4.047, "c": 14.397}, "sites": [["K", "2d", "1/3", "2/3", 0.1173], ["K", "2d", "1/3", "2/3", 0.6504], ["H", "1a", 0, 0, 0], ["H", "2c", 0, 0, 0.2344], ["Br", "1b", 0, 0, 0.5]], "relaxed_in": "r²SCAN+rVV10", "starting_structure": "a calculated one from the Alexandria database"}, "values": {"r²SCAN_gap_without_the_coupling_eV": 3.71, "r²SCAN_gap_with_the_coupling_eV": 3.71, "valence_top_at": "H", "conduction_bottom_at": "A", "valence_spin_splitting_meV": 0, "valence_spin_splitting_coefficient_α_eV_Å": 0, "conduction_spin_splitting_meV": 0, "conduction_spin_splitting_coefficient_α_eV_Å": 0}, "ground_state": {"method": "r²SCAN+rVV10", "program": "dft", "energy_above_hull_meV_per_atom": 54, "magnetic_order": "none"}, "notes_on_the_results": {"notes": ["Without the coupling, neither edge is a threefold level that lies clear of the other bands, so no split-off energy is given."]}, "run_times": {"this_property": ["r²SCAN single point, 2 runs (8 atoms): 4 s (72 k-points) and 5 s (225 k-points) on 4 vCPUs (Intel Xeon).", "r²SCAN single point with band energies, 3 runs (8 atoms, 72 k-points): from 9 s (bands at 24 k-points) to 13 s (bands at 60 k-points) on 4 vCPUs (Intel Xeon), summing to 35 s.", "r²SCAN+SOC single point with band energies (8 atoms, 72 k-points, with a search for the band edges over many further k-points): 8 s on 16 vCPUs (Intel Xeon).", "Together these used 5.1 vCPU-minutes."]}}